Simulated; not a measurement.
{"formula": "Sr3GaN3", "space_group": "P6_3/m", "property": "point defect", "of": {"defect": "Gd on Sr's site"}, "method": {"name": "r²SCAN supercell at one k-point, searched from several starting structures in PBEsol, relaxed in VASP, given its energies by single points in our DFT code, corrected for its size, and set against HSE06's band edges, with the 4f electrons of Gd held in the core, as many as Gd³⁺ has, but only in VASP", "program": "VASP 6.6.1 for the supercells' structures, with our DFT code for their energies, our DFT code for the band edges and the permittivity, and pydefect 0.10.1 for the correction", "known_error": "This sort of defect wasn't checked systematically, but donors' levels deeper than 0.1 eV were 0.4 eV from measured ones on average, and anion vacancies' 0.6 eV; any level at which the 4f shell of Gd gains or loses an electron is missing, and so is any charge that needs one; formation energies were 0.5 eV off for Schottky and Frenkel pairs, nearly all in halides, and a like calculation of neutral oxygen vacancies was 0.8 eV off. All those tests but the oxygen vacancies' had VASP's energies for the supercells, and not our DFT code's. The cells weren't relaxed again in our DFT code, which would usually change the energies only slightly."}, "notes": ["Charges from +1 to −1 were calculated, in a supercell of 84 atoms whose images lie 10.8 Å apart. There, at one mean-value k-point, away from Γ, VASP relaxed ten defect structures with PBEsol, and then, with r²SCAN, the best at each charge that the defect held. A relaxation stops, often at its first step in the second functional, once it is predicted to gain under 4 meV more in the first or 8 meV in the second, and that gain is counted. One that runs out of steps may have up to 50 meV left. The size correction (after Kumagai and Oba) uses a static permittivity of 13.7 to 14.3 by axis.", "Only the nearest neighbours are listed, so longer bonds may be left out."], "structure": {"cell": {"a": 7.57, "c": 5.408}, "sites": [["Sr", "6h", 0.358, 0.0719, 0.25], ["Ga", "2c", "1/3", "2/3", 0.25], ["N", "6h", 0.0956, 0.693, 0.25]], "relaxed_in": "r²SCAN", "starting_structure": "a measured one from the Crystallography Open Database"}, "values": {"host_band_gap_eV": 1.42, "stable_charges": [1, 0], "further_charges_may_be_stable": true, "transition_levels": [{"charges": "+1/0", "above_valence_band_eV": 1.41, "below_conduction_band_eV": 0.02, "kind": "shallow donor"}], "formation_energy_with_fermi_level_at_valence_band_top_eV": {"+1": -0.86, "0": 0.55}, "formation_energy_with_fermi_level_in_mid_gap_eV": -0.14, "growth_for_these_energies": {"favours_the_defect": "most", "chemical_potentials_from_elements_at_0_K_eV": {"Gd": -2.53, "Sr": -0.66}, "in_equilibrium_with": ["N₂ gas at 1000 K and 1 bar", "solid SrGa₂ from the Materials Project", "solid GdN from the Materials Project"]}}, "ground_state": {"method": "r²SCAN", "program": "our DFT code", "energy_above_hull_meV_per_atom": 0, "magnetic_order": "none"}, "notes_on_the_results": {"notes": ["Aligned by the mean electrostatic potential, HSE06's valence-band top lies 0.47 eV below r²SCAN's, and its conduction-band bottom 0.06 eV above r²SCAN's, whose gap is 0.89 eV with the supercell's settings. Unless it is said below, a deep level stays put while those edges move, so its depth changes by that edge's shift.", "The formation energies and levels are from single points in our DFT code with r²SCAN, at the same k-point, on the structures that VASP relaxed: the perfect cell's and the defect's at a charge of +1. The elements' energies are our DFT code's too, as the chemical potentials are. The structures, the spins, the orbitals that decide which states count and the band masses are VASP's. So are r²SCAN's own gap and band edges above. In our DFT code, Gd's seven 4f electrons are in the valence, with their spins parallel to any others.", "The level (+1/0) is shallow: no deeper state of its electron was found by a search that began in PBEsol, and a hydrogen-like model with a calculated band mass of 0.24 free-electron masses binds it by roughly 0.017 eV.", "At a charge of +1, it has 5 N at 2.28 to 2.73 Å and 1 Ga at 2.83 Å, where Sr had 5 N at 2.55 to 2.72 Å and 1 Ga at 2.98 Å.", "In VASP the 4f electrons of Gd are held in the core, so any band edge, level or trapping that they would bring is left out. At a charge of −1 the extra electrons spread widely from each of the search's usual starting structures that settled in PBEsol, whose conduction band lies too low. So four distorted starting structures were relaxed again at a k-point where that band lies 0.67 eV higher. None gave a settled structure with those electrons localised in the gap. A DX centre isn't ruled out.", "N₂ is taken as no richer than at 1000 K and 1 bar, and all else is at 0 K. With the Fermi level less than 0.86 eV above the valence-band top its energy is below zero, so it would form until it had pushed the Fermi level back.", "The remaining notes are on the crystal's structure and ground state.", "At its size, the gap in r²SCAN is typically 20 to 40% too narrow, by our tests, and can be under half the real one."]}, "run_times": {"this_property": ["Our DFT code, r²SCAN single point, 3 runs: from 5 s (14 atoms, 45 k-points) to 2.6 min (84 atoms, 1 k-point, spin-polarised, charged cell) on 4 vCPUs (Intel Xeon), summing to 3.6 min.", "Our DFT code, HSE06 single point with band energies (14 atoms, 80 k-points, bands at 1 k-point): 49 s on 16 vCPUs (AMD EPYC).", "Our DFT code, r²SCAN single point with band energies (14 atoms, 96 k-points, bands at 4 k-points): 10 s on 4 vCPUs (AMD EPYC).", "Our DFT code, r²SCAN DFPT Γ-point phonons, permittivity and Born charges with their ground state (14 atoms, 96 k-points, further k-points of its own for the field's response): 2.0 min on 4 vCPUs (AMD EPYC 9R45).", "pydefect, finite-size charge corrections, 12 runs: 2 to 5 s each on 4 vCPUs (AMD EPYC), summing to 32 s.", "Its runs, timed or not, include those on the perfect crystal, and any on an element, but not those behind its hull of competing phases."]}}